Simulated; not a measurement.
{"formula": "AgAu3", "space_group": "I4/mmm", "property": "Bader charges", "method": {"name": "r²SCAN, with Bader's analysis of the density", "program": "our DFT code", "known_error": "In our tests on over 100 crystals, our DFT code's and VASP's mean charges of an element differed by 0.01 e in the median, and by about 0.3 e at most, in perchlorates, where our DFT code's match a calculation with all the electrons."}, "notes": ["A Bader charge is not an oxidation state: in a salt it's usually smaller, and in an alloy it also counts how the atoms share the space.", "Our own script averages the atoms' charges, and gives any maximum of the density on a bond between two like atoms of a non-metal or metalloid to those atoms.", "Electrons between the atoms, as in an electride, count as an atom's unless the density has a maximum there.", "The values leave out spin–orbit coupling."], "values": {"mean_charges_e": {"Ag": 0.3, "Au": -0.1}, "mean_basin_volumes_Å3": {"Ag": 15.2, "Au": 18.2}}, "structure": {"cell": {"a": 4.102, "c": 8.299}, "sites": [["Ag", "2a", 0, 0, 0], ["Au", "2b", 0, 0, 0.5], ["Au", "4d", 0, 0.5, 0.25]], "relaxed_in": "r²SCAN", "starting_structure": "a calculated one from the Alexandria database"}, "ground_state": {"method": "r²SCAN", "program": "our DFT code", "energy_above_hull_meV_per_atom": 0, "magnetic_order": "none"}, "run_times": {"this_property": ["Our DFT code, r²SCAN single point with Bader charges (4 atoms, 3,200 k-points): 14 s on 4 vCPUs (AMD EPYC)."]}}